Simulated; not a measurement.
{"formula": "C20H20CoN6O10", "space_group": "P-1", "property": "effective masses", "method": {"name": "r²SCAN+rVV10 without spin–orbit coupling or phonons, as the bare bands' conductivity masses, averaged over each edge's carriers at 300 K", "program": "The DFT code and BoltzTraP2 26.3.1"}, "notes": ["A carrier's mass is the harmonic mean over directions.", "The distance to the next band is the least at one k-point, among the states within 0.1 eV of the edge.", "A density-of-states mass is that of one band with both spins which would hold as many carriers.", "The moments are held in their order, which a real crystal may have lost at 300 K. Another order, even of nearly the same energy, can halve or double a heavy mass.", "Values are capped at 50 mₑ. A heavier mass is only rough, and the interpolation's noise can make it far too light.", "Coordinates of k are in the reciprocal axes of the conventional cell.", "The remaining notes are on the crystal's structure and ground state.", "Without a U, the gap in r²SCAN+rVV10 of a compound with moments on an open d shell can be several times too narrow.", "r²SCAN+rVV10 can choose the wrong magnetic order, or give one to a crystal that really has none."], "caution": "Some of these results are doubtful; see the notes after them.", "values": {"electron_mass_mₑ": 8.8, "electron_masses_by_direction_mₑ": {"at 17° from the normal to the bc plane": 4.1, "at 17° from b": 12, "at 4° from the normal to the ab plane": "over 50"}, "electron_density_of_states_mass_mₑ": 8.2, "effective_density_of_conduction_states_at_300_K_per_cm3": 5.9e+20, "conduction_bottom_at": "near k = (0.42, 0.32, −0.34)", "distance_to_the_next_conduction_band_of_its_spin_eV": 0.02, "distance_to_the_conduction_bottom_of_the_other_spin_eV": 0.0, "hole_mass_mₑ": "over 50", "hole_masses_by_direction_mₑ": {"at 5° from a": 50, "at 7° from c": "over 50", "at 6° from the normal to the ac plane": "over 50"}, "hole_density_of_states_mass_mₑ": 11, "effective_density_of_valence_states_at_300_K_per_cm3": 9.4e+20, "valence_top_at": "zone-boundary point k = (0, 0.5, 0)", "distance_to_the_next_valence_band_of_its_spin_eV": 0.07, "distance_to_the_valence_top_of_the_other_spin_eV": 0.38}, "structure": {"cell": {"a": 5.573, "b": 7.725, "c": 12.499, "alpha": 78.4, "beta": 89.89, "gamma": 88.98}, "sites": [["Co", "1a", 0, 0, 0], ["C", "2i", 0.0594, 0.6195, 0.1254], ["C", "2i", 0.1756, 0.9978, 0.2297], ["C", "2i", 0.2167, 0.894, 0.43], ["C", "2i", 0.2853, 0.5083, 0.8882], ["C", "2i", 0.2986, 0.3365, 0.9426], ["C", "2i", 0.312, 0.8958, 0.3265], ["C", "2i", 0.3344, 0.8085, 0.5236], ["C", "2i", 0.3527, 0.2838, 0.591], ["C", "2i", 0.4491, 0.2769, 0.4891], ["C", "2i", 0.4743, 0.1967, 0.6836], ["O", "2i", 0.0055, 0.9137, 0.7508], ["O", "2i", 0.133, 0.4457, 0.4029], ["O", "2i", 0.248, 0.9864, 0.135], ["O", "2i", 0.2894, 0.9121, 0.9157], ["O", "2i", 0.389, 0.3372, 0.3024], ["N", "2i", 0.0579, 0.5333, 0.846], ["N", "2i", 0.0816, 0.2578, 0.9339], ["N", "2i", 0.3148, 0.3597, 0.3914], ["H", "2i", 0.0099, 0.3509, 0.1979], ["H", "2i", 0.0473, 0.9623, 0.434], ["H", "2i", 0.2422, 0.6368, 0.1484], ["H", "2i", 0.1856, 0.3549, 0.5965], ["H", "2i", 0.2058, 0.9051, 0.8465], ["H", "2i", 0.2637, 0.8093, 0.6043], ["H", "2i", 0.4132, 0.6126, 0.8763], ["H", "2i", 0.4475, 0.2648, 0.9866], ["H", "2i", 0.4416, 0.9725, 0.897], ["H", "2i", 0.402, 0.2012, 0.7635]], "relaxed_in": "r²SCAN+rVV10", "starting_structure": "a measured one from the Crystallography Open Database"}, "ground_state": {"method": "r²SCAN+rVV10", "program": "dft", "energy_above_hull_meV_per_atom": 295, "magnetic_order": "ferromagnetic", "kind_of_order_is_decided_in_this_method": false}, "notes_on_the_results": {"notes": ["Electrons, whose edge lies at a point near k = (0.42, 0.32, −0.34): 4.09 mₑ at 17° from the normal to the bc plane, 12.5 at 17° from b and 65 at 4° from the normal to the ab plane, with a harmonic mean of 8.83. Their density-of-states mass, that of one band with both spins which would hold as many carriers as all their valleys do, is 8.20 mₑ. At the edge's own wavevector, the next band of its spin lies 0.14 eV higher. Among the states within 0.1 eV of the edge, that vertical distance falls to about 0.02 eV. The other spin's edge lies at about the same level.", "Holes, whose edge lies at the zone-boundary point k = (0, 0.5, 0): 49.8 mₑ at 5° from a, 320 at 7° from c and 2100 at 6° from the normal to the ac plane, with a harmonic mean of 130. Their density-of-states mass, that of one band with both spins which would hold as many carriers as all their valleys do, is 11.2 mₑ. At the edge's own wavevector, the next band of its spin lies 0.18 eV lower. Among the states within 0.1 eV of the edge, that vertical distance falls to about 0.07 eV. The other spin's edge lies about 0.38 eV lower.", "HSE06 puts the conduction bottom at zone-boundary point k = (0.5, 0.5, 0.5), so the electrons' masses may differ from these.", "HSE06 puts the valence top at zone-boundary point k = (0.5, 0.5, 0.5), so the holes' masses may differ from these.", "The gap of these bands, 0.75 eV, is well under HSE06's, 2.48, but HSE06 can overstate the gaps of such compounds, so either may be the nearer.", "The remaining notes are on the crystal's structure and ground state.", "Its volume ends 6% smaller than in the measured structure from which it began. The calculation leaves out thermal and zero-point expansion.", "The magnetic order is undecided, since the lowest states are too close to rank with confidence."], "on_the_method": {"known_error": "We have no test on magnets or on crystals of molecules or on bands as narrow as its electrons' and holes', whose masses depend strongly on the functional, and whose real carriers often hop as small polarons."}}, "run_times": {"this_property": ["r²SCAN+rVV10 single point with band energies, 5 runs (57 atoms, 96 k-points, spin-polarised): from 42 s (bands at 1 k-point) to 2.7 min (bands at 292 k-points) on 16 vCPUs, summing to 8.1 min.", "BoltzTraP2, band interpolation and Boltzmann transport (57 atoms, 7 bands, 307 irreducible k-points): 3 s on 4 vCPUs (AMD EPYC).", "Together these used 2.1 vCPU-hours."]}}